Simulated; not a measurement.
{"material": "amorphous Al₆₅Hf₁₉Ti₁₆ oxide", "nominal_atomic_percent": {"Al": 24.3, "Hf": 7.1, "O": 62.62, "Ti": 5.98}, "how_its_cells_were_made": "The learned potential PET-MAD-S 1.6 cooled 6 melts of about 99 atoms (starting temperature 3000 to 3600 K) at 65 to 79 K/ps, with its pressure corrected to DFT's, to 45% of their starting temperature, and then to 300 K in a few ps. VASP, in r²SCAN+rVV10 without spin, then relaxed each glass's atoms and volume at 0 K. Springs kept the hot anions from pairing. So fast a quench leaves more disorder than a real glass has, and the composition may really crystallise or unmix.", "cell": "Number 5 of 6. One cell's values scatter about the glass's.", "atoms_in_the_cell": {"Al": 24, "Hf": 7, "O": 62, "Ti": 6}, "structure": {"method": "A learned potential's quench, last relaxed in r²SCAN+rVV10 by our DFT code.", "cubic_cell_side_angstrom": 10.37, "positions_angstrom": {"Al": [[2.23, 6.27, 8.55], [4.14, 2.26, 0.79], [0.25, 6.29, 1.0], [6.55, 1.01, 6.47], [6.16, 4.02, 10.13], [3.01, 9.94, 9.94], [2.69, 8.16, 4.36], [1.86, 9.43, 7.26], [0.69, 5.64, 3.98], [0.03, 7.06, 7.14], [5.58, 7.51, 3.47], [7.71, 9.45, 4.68], [5.53, 4.53, 2.74], [1.21, 9.18, 1.5], [4.45, 9.85, 2.2], [7.85, 6.27, 4.19], [4.89, 9.61, 7.9], [1.67, 2.63, 10.08], [8.8, 9.39, 1.37], [10.25, 1.8, 2.15], [10.18, 9.14, 9.13], [10.08, 8.15, 3.94], [9.41, 0.9, 7.07], [3.76, 0.12, 5.12]], "Hf": [[3.02, 5.11, 1.07], [7.35, 0.95, 9.76], [5.46, 7.47, 0.28], [9.26, 3.62, 9.49], [6.83, 4.12, 6.74], [9.15, 3.07, 4.71], [1.2, 3.7, 6.81]], "O": [[0.74, 2.56, 3.5], [8.16, 10.33, 6.16], [5.54, 2.52, 6.96], [2.97, 9.51, 1.36], [5.41, 5.43, 6.03], [1.92, 6.54, 4.89], [6.98, 7.83, 4.63], [3.01, 3.85, 9.74], [3.4, 1.58, 4.27], [8.7, 2.08, 2.99], [6.36, 3.13, 3.32], [1.31, 8.47, 3.24], [4.99, 3.93, 1.13], [4.76, 9.23, 9.79], [2.83, 1.32, 10.27], [0.04, 0.12, 1.76], [2.73, 3.05, 1.72], [6.52, 7.12, 8.61], [3.17, 10.14, 8.15], [6.43, 0.18, 8.18], [7.49, 0.36, 1.37], [8.19, 4.66, 8.12], [0.66, 5.47, 7.68], [2.37, 9.47, 5.61], [4.16, 7.07, 4.38], [5.27, 2.22, 9.69], [9.35, 5.43, 0.13], [5.0, 1.12, 1.87], [8.82, 9.19, 3.32], [9.51, 6.47, 3.49], [3.92, 4.57, 3.47], [2.46, 3.96, 5.2], [0.07, 4.53, 5.16], [9.89, 7.83, 5.66], [4.27, 6.51, 1.61], [4.58, 8.03, 7.13], [5.06, 0.05, 6.23], [4.0, 9.38, 3.8], [1.25, 5.45, 2.29], [0.15, 2.74, 0.68], [7.69, 2.4, 5.94], [7.58, 2.96, 0.09], [7.93, 4.8, 5.12], [9.43, 7.6, 8.56], [1.62, 6.11, 10.26], [5.53, 4.49, 8.49], [8.92, 9.99, 9.95], [2.82, 2.55, 7.34], [3.2, 5.45, 7.2], [0.65, 3.0, 8.67], [8.65, 1.78, 8.44], [1.59, 7.76, 7.73], [5.66, 8.58, 2.06], [0.24, 10.1, 7.65], [7.65, 7.97, 0.5], [3.94, 6.57, 9.35], [6.61, 0.39, 4.16], [10.17, 7.99, 1.2], [1.33, 9.28, 9.99], [6.66, 5.65, 0.21], [6.48, 5.97, 3.09], [10.29, 2.15, 6.16]], "Ti": [[2.58, 2.95, 3.62], [8.04, 6.7, 9.66], [3.6, 5.48, 5.24], [4.97, 6.45, 7.74], [6.81, 1.48, 2.77], [4.25, 3.02, 8.24]]}}, "density": {"method": "The volume that VASP's r²SCAN+rVV10 gave after the learned potential's quench.", "known_error": "It was 4% from the measured density (root mean square) in 45 oxide glasses and dense films.", "g_per_cm3": 4.73}, "thermal_conductivity": {"method": "Calculated by the harmonic theory of Allen and Feldman, in r²SCAN+rVV10 without spin, by our plane-wave PAW DFT code. That relaxed the cell's atoms again at its volume, to 0.003 eV/Å, and found its force constants by perturbation theory, at 500 eV and Γ. They were interpolated to 4×4×4 wavevectors, with the long-ranged forces of the Born charges. A mode's diffusivity sums its couplings to the others by the heat flux, and we gave that sum's delta function a Gaussian's standard deviation of 1.4 meV, which is four spacings of the lower half of the modes. The modes have Bose–Einstein statistics, and the structure is frozen at every temperature. Anharmonicity, the long free paths of sound waves, any electrons' heat and a film's interfaces are left out.", "known_error": "It usually reads low, and it failed its check on films. For about 55 bulk oxide glasses at room temperature, it gave a median 0.8 of the measured value, and 0.65 to 1.1 for eight in ten. About a quarter of those were measured as diffusivities, which we multiplied by our own heat capacities. For 19 oxide and nitride films the median was 0.8 too, but that range was 0.5 to 1.6, and it predicted the changes between one laboratory's films no better than assuming none. In–Zn and In–Ga–Zn oxides read 0.45 to 0.75, and no oxide of Hf or Zr could be checked. Other temperatures are nearly unchecked, and the cold values can be much lower still, as Si₃N₄'s was at 100 K.", "at_300_k_w_per_m_k": 1.17, "along_x_y_and_z_at_300_k_w_per_m_k": [1.23, 1.11, 1.17], "by_temperature_w_per_m_k": {"100 K": 0.465, "150 K": 0.719, "200 K": 0.916, "250 K": 1.06, "300 K": 1.17, "400 K": 1.31, "500 K": 1.4, "600 K": 1.45}}, "dielectric_response": {"method": "Perturbation theory in r²SCAN+rVV10 by our DFT code, on a shifted 2×2×2 mesh, with the ions' part from the harmonic modes at Γ. One soft mode can dominate that part in a cell.", "known_error": "These weren't themselves checked against measurements. In 356 oxide cells both constants were a median 2% above those of a method in VASP, whose static constant erred by about 25% against measured oxides. That one was 1.6 to 1.8 times too high for five of nine films with much La or Zr, and only 0.4 to 0.6 of the four highest measured constants, those of Nb₂O₅, SrTa₂O₆, LaLuO₃ and a bismuth borate.", "electronic_dielectric_constant": 3.52, "static_dielectric_constant": 14.4, "mean_born_charges_e": {"Al": 2.97, "Hf": 4.55, "O": -2.08, "Ti": 4.34}}, "run_times": ["r²SCAN+rVV10 relaxation, perturbation theory with a field and Allen–Feldman sums in our DFT code (99 atoms): 449 s on 16 vCPUs (AMD EPYC)."]}